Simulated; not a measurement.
{"formula": "Ca3Al2Si2", "space_group": "Immm", "property": "surface energy and work function", "of": {"face": "(0 0 1)", "termination": "Ca, with Si at 0.79 Å beneath it as cut"}, "method": {"name": "r²SCAN on a slab", "program": "dft", "known_error": "In our r²SCAN tests, work functions were 0.2 eV too low on average and up to 0.7 (37 faces of 16 crystals), and five elements' mean surface energies within 21% of measurement; compounds' are untested."}, "notes": ["The surface stress is rough: in our test on one face of a metal, it went from 0.8 to 1.9 N/m with the mesh and the thickness.", "The cut breaks 21.5 Ca–Ca (3.85 Å) and 10.8 Ca–Si (3.13 Å) bonds per nm², for the two new faces together.", "The slab is bare and stoichiometric. A learned potential (PET-OMat) chose its cut and starting positions, from which r²SCAN relaxed it. A reconstruction may have been missed, and no other thickness was tried."], "structure": {"cell": {"a": 4.084, "b": 4.547, "c": 18.457}, "sites": [["Ca", "2a", 0, 0, 0], ["Ca", "4j", 0.5, 0, 0.1864], ["Al", "4i", 0, 0, 0.4314], ["Si", "4j", 0.5, 0, 0.3562]], "relaxed_in": "r²SCAN", "starting_structure": "a measured one from the Crystallography Open Database", "slab": {"atoms": 14, "thickness_A": 18.5, "surface_cell": {"a": 4.08, "b": 4.55, "gamma": 90.0}}}, "values": {"surface_energy_J_per_m2": 0.56, "work_function_eV": 2.12, "tensile_surface_stress_averaged_over_directions_N_per_m": 1.0, "outer_atoms_move_out_from_slab_middle_A": {"Ca": -0.05}}, "ground_state": {"method": "r²SCAN", "program": "dft", "energy_above_hull_meV_per_atom": 6, "magnetic_order": "none"}, "run_times": {"this_property": ["The learned potential PET-OMat, first guess at the structure, which DFT may not use (7 atoms): 9 s on 4 vCPUs (AMD EPYC).", "The learned potential PET-OMat, screening and relaxations of candidate slabs, 3 runs (at most 112 atoms): from 30 s (1 face) to 2.3 min (13 faces) on 16 vCPUs, summing to 3.3 min.", "r²SCAN relaxation in a fixed cell (14 atoms, 72 k-points, cell with vacuum, 4 steps): 3 s on one H100 GPU.", "r²SCAN relaxation in a fixed cell, 3 runs (cell with vacuum): from 33 s (28 atoms, 36 k-points, 5 steps) to 95 s (56 atoms, 18 k-points, 6 steps) on 16 vCPUs, summing to 3.1 min.", "r²SCAN single point, 2 runs: 29 s (14 atoms, 168 k-points, cell with vacuum) and 44 s (7 atoms, 1,344 k-points) on 4 vCPUs (AMD EPYC).", "r²SCAN single point, 6 runs: from 24 s (7 atoms, 1,260 k-points) to 2.0 min (56 atoms, 42 k-points, cell with vacuum) on 16 vCPUs (Intel Xeon), summing to 6.6 min.", "Together these used 3.6 vCPU-hours and 3 s of an H100.", "These runs were for 4 cuts of its faces together."]}}